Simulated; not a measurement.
{"formula": "ZnCO3", "space_group": "R-3c", "property": "relaxed structure and ground state", "method": {"name": "r²SCAN", "program": "ABINIT 10.8.3", "in_general": "The crystal is relaxed with density functional theory in ABINIT, a plane-wave PAW code, using r²SCAN, a meta-GGA functional, with spin. DFT starts from a learned potential's guess (PET-MAD or PET-OMat) where that lies near the starting structure, and from the starting structure too where the guess goes far. A few collinear magnetic orders are tried wherever a moment survives, and the relaxation keeps the starting symmetry unless such an order lowers it. All this is at 0 K, for perfectly ordered crystals, without zero-point energy, spin–orbit coupling, a Hubbard U or long-range dispersion forces. ABINIT's PAW files are the JTH set, which was made with PBE.", "caveats": ["With this program's PAW files, the formation energies of some oxides, nitrides and fluorides lay 0.04 to 0.07 eV per atom from another program's in tests."]}, "structure": {"cell": {"a": 4.652, "c": 14.963}, "sites": [["Zn", "6b", 0, 0, 0], ["C", "6a", 0, 0, 0.25], ["O", "18e", 0.2763, 0, 0.25]], "relaxed_in": "r²SCAN", "starting_structure": "a measured one from the Crystallography Open Database", "before_relaxation": {"space_group": "R-3c", "cell": {"a": 4.653, "c": 15.025}, "sites": [["Zn", "6b", 0, 0, 0], ["C", "6a", 0, 0, 0.25], ["O", "18e", 0.2764, 0, 0.25]]}}, "values": {"volume_Å3_per_atom": 9.35, "density_g_per_cm3": 4.46, "formation_energy_eV_per_atom": -1.568, "band_gap_eV": 4.37, "least_direct_gap_eV": 5.31, "magnetic_order": "none"}, "measured": ["Measured at an unlisted temperature: a = 4.653 Å and c = 15.025 Å (American Mineralogist 46, 1283, 1961; COD 9000099). The relaxed volume is 0.5% smaller. In the measured cell, the relaxed fractional coordinates put every atom within 0.01 Å of its measured place."], "notes_on_the_results": {"notes": ["Relaxed ZnCO₃: space group R-3c, 10 atoms in the primitive cell, 9.35 Å³ per atom, 4.46 g/cm³", "Neighbours: Zn has 6 O at 2.11 Å [ZnO₆ octahedron]. C has 3 O at 1.29 Å. O has 1 C at 1.29 Å and 2 Zn at 2.11 Å. The shortest Zn–Zn distance is 3.67 Å.", "Formation energy: −1.568 eV per atom, from hcp Zn (space group P6_3/mmc), graphite (space group P6_3/mmc) and O₂ molecules.", "Magnetism: no moments survive from a start with parallel spins.", "Band gap (r²SCAN): 4.37 eV, indirect, from the zone-boundary point k = (0, 0.5, 1) to a point near k = (0, 0, 1). The least direct gap is 5.31 eV, at a point near k = (0, 0, 0.63). Here k is in the reciprocal axes of the conventional cell."]}, "run_times": {"this_calculation": ["ABINIT, r²SCAN single point, 2 runs (10 atoms): 86 s (4×4×4 k-mesh, spin-polarised, light settings) and 86 s (245 k-points) on 16 vCPUs (AMD EPYC).", "The learned potential PET-OMat, finite-difference Hessian to precondition DFT's relaxation (10 atoms): 13 s on 4 vCPUs (AMD EPYC).", "ABINIT, r²SCAN relaxation (10 atoms, 4×4×4 k-mesh, 2 steps): 94 s on 16 vCPUs (AMD EPYC).", "ABINIT, r²SCAN single point with band energies (10 atoms, 100 k-points, bands at 139 k-points): 2.6 min on 16 vCPUs (AMD EPYC).", "Together these used 1.9 vCPU-hours."]}}